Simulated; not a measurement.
{"formula": "CaFeSi2O6", "space_group": "C2/c", "property": "a calculation that gave no result", "of": {"calculation": "a core-hole calculation", "settings": {"element": "O", "functional": "hse06"}}, "method": {"name": "a core-hole calculation in HSE06, for the crystal as relaxed in r²SCAN+U (U = 2.5 eV on Fe)", "program": "dft"}, "notes": ["The remaining notes are on the crystal's structure and ground state.", "In our tests on oxides, the gap in r²SCAN with a U missed measured ones by 0.5 eV on average, and was about as often too wide as too narrow.", "r²SCAN+U can choose the wrong magnetic order, or give one to a crystal that really has none."], "structure": {"cell": {"a": 9.848, "b": 9.034, "c": 5.256, "beta": 104.67}, "sites": [["Ca", "4e", 0, 0.1999, 0.25], ["Fe", "4e", 0, 0.5912, 0.25], ["Si", "8f", 0.2117, 0.0926, 0.7658], ["O", "8f", 0.1199, 0.4085, 0.1546], ["O", "8f", 0.1359, 0.2461, 0.6751], ["O", "8f", 0.1499, 0.0197, 0.006]], "relaxed_in": "r²SCAN+U (U = 2.5 eV on Fe)", "starting_structure": "a measured one from the Crystallography Open Database"}, "ground_state": {"method": "r²SCAN+U", "program": "dft", "energy_above_hull_meV_per_atom": 0, "magnetic_order": "antiferromagnetic"}, "notes_on_the_results": {"notes": ["The electrons did not reach self-consistency."]}, "run_times": {"this_calculation": ["HSE06 single point (40 atoms, 10 k-points, spin-polarised): 9.5 min on 16 vCPUs (AMD EPYC).", "PBEsol+U DFPT permittivity and Born charges with their ground state (40 atoms, 24 k-points, 48-point k-mesh for the field's response in a reduced basis, spin-polarised): 7.0 min on 16 vCPUs (AMD EPYC).", "pydefect, image-charge correction: 2 s on 4 vCPUs (AMD EPYC).", "HSE06 ΔSCF core-level binding energy from a ground state and a core-hole run, with its SCF unconverged (80 atoms, 5 k-points, spin-polarised): 88 min on 16 vCPUs (Intel Xeon).", "Together these used 28 vCPU-hours."]}}